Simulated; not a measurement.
{"fragment": "Ir(cyclo[C(CH2)CHCHCHCH])", "formula": "IrC6H6", "face": "Ir(111)", "about": "Part of a network of reactions for the thermal atomic layer deposition of Ir on itself. The slab was cut from the crystal at rev-vdW-DF2's lattice (a = 3.859 Å), and is 11.1 Å thick, with its lowest 67% of atoms held. In rev-vdW-DF2's tests of this slab with Cl, CO and an adatom, a finer k-mesh than the energies' moved an energy of adsorption by up to 0.02 eV (1.0%), a wider cell (where the site was the same) by 0.05 eV (2.3%), and more held layers by 0.06 eV (2.9%), where the percentages are of those energies' mean size.", "method": "Plane-wave PAW DFT. rev-vdW-DF2 made the structures and vibrations, from starts that learned potentials proposed, and r²SCAN+rVV10, optB88-vdW and RPBE are single points on those structures. optB88-vdW is close kin to rev-vdW-DF2, so their agreement shows little, and RPBE has no dispersion, so it binds large fragments too weakly. A star marks what is adsorbed. Each fragment is alone in its cell on a clean face, where a film that grows is crowded and rough. Energies are electronic, with no zero-point energy unless they say so. The slab is Ir96, with its lowest 64 atoms held, in a cell of 1.03 nm² by 30 Å, with a dipole correction. Its k-mesh is 2×2 shifted for structures and 3×3 shifted for energies, which are extrapolated from a Gaussian smearing of 0.2 eV. Each energy had a search for lower electronic states. rev-vdW-DF2's also tested for a magnet, and the other methods have spin only where it found one. Free molecules and solids were relaxed in rev-vdW-DF2 too, in cells and meshes of their own, and each method has one cutoff for them and the slab. Atoms count as bonded within 1.22 times the sum of their covalent radii plus 0.1 Å, and hollows of different stacking aren't told apart. Wavenumbers are with the slab held still, so by the reduced mass the stretch of a bond to one of its atoms is too low, by up to about half where that atom is much the lighter.", "search": "The learned potential PET-MAD relaxed 64 starts, which were made by docking it at random sites. It then tried 32 changes to the lowest. Another learned potential relaxed 96 more starts. DFT relaxed 4 of the proposed structures.", "known_errors": ["Against 9 binding energies of H, O and small molecules on Ru, Rh and Ir, derived from measurements, the mean absolute error was 0.33 eV (29% of the mean size) in rev-vdW-DF2, 0.49 (43%) in r²SCAN+rVV10, 0.33 (29%) in optB88-vdW and 0.29 (25%) in RPBE. In rev-vdW-DF2, all of them were too strong. RPBE's error is mostly that of NH₃ and two alkanes, which it binds too weakly or not at all. In rev-vdW-DF2, 7 differences between them of over 0.2 eV (0.61 on average) were 25% off, and 100% had the right sign. So rev-vdW-DF2 missed our pass mark (0.2 eV and 25%, with differences under 50% off and 85% right in sign). Trends between faces are barely tested. No measured case had a halogen, a precursor or a large ligand, or was on Mo or a compound.", "In all 26 whole reactions that were checked against tabulated enthalpies (of metal halides, carbonyls and RuO₄), all four methods put the way from the gaseous precursor to the film too far uphill, by a mean 1.6 to 1.9 eV a molecule (47% to 57% of the mean size). Their spread doesn't show this error, and how it's shared among the steps is unknown.", "A random 75 early fragments were searched again, about three times as hard and from another seed. In rev-vdW-DF2 that found a state over 0.1 eV lower (3% of a mean formation energy) in 6 of them, by at most 0.8 eV. The larger ones among them had had about 50 to 65 starts on PET-MAD, where later ones have 112."], "formation_energy_eV": {"reaction": "Ir(solid) + 6 CH4(g) → Ir(cyclo[C(CH2)CHCHCHCH])* + 9 H2(g)", "rev-vdW-DF2": 5.86, "r²SCAN+rVV10": 6.42, "optB88-vdW": 5.85, "RPBE": 7.58, "range": "1.73 eV, 27% of their mean size (0.57 eV without RPBE)", "signs": "agree"}, "in_rev-vdW-DF2": {"bonded": "Ir to 3 Ir; C to 1 Ir", "bonds_to_the_slab_Å": {"Ir1–Ir(s)": [2.49, 2.55, 2.57], "C2–Ir(s)": [2.18]}, "own_bonds_Å": {"Ir1–C5": 2.23, "C2–C5": 1.48, "Ir1–C6": 2.21, "C5–C6": 1.45, "Ir1–C8": 2.24, "C6–C8": 1.44, "Ir1–C10": 2.24, "C8–C10": 1.43, "Ir1–C12": 2.21, "C5–C12": 1.45, "C10–C12": 1.44}, "bader_charge_e": 0.15, "bader_charges_e": {"Ir1": 0.23, "C2": -0.09, "C5": -0.04, "C6": -0.09, "C8": -0.09, "C10": -0.08, "C12": -0.09}, "work_function_eV": {"clean": 5.75, "with_it": 4.36}, "d_band_centre_of_the_bonded_atoms_when_clean_eV": -2.13, "largest_move_of_a_slab_atom_Å": 0.17, "wavenumbers_cm-1": "53 67 70 94 130 158 283 314 333 347 461 533 623 634 686 794 795 827 871 880 898 1007 1023 1036 1041 1052 1204 1222 1309 1345 1372 1401 1425 2959 3015 3134 3135 3149 3159", "poses_and_their_eV_above_it_on_the_structures_mesh": [["Ir to 3 Ir; C to 1 Ir", 0.0], ["Ir to 3 Ir; C to 1 Ir", 0.04], ["Ir to 4 Ir; C to 1 Ir", 0.21], ["Ir to 3 Ir; C to 1 Ir (×2)", 0.44]], "structure_Å": "Ir1 0.00 0.00 1.95; C2 2.80 1.64 2.35; H3 2.85 2.70 2.61; H4 3.75 1.16 2.61; C5 1.67 0.98 3.06; C6 1.58 -0.41 3.44; H7 2.35 -1.16 3.26; C8 0.31 -0.64 4.07; H9 -0.05 -1.60 4.45; C10 -0.42 0.59 4.07; H11 -1.42 0.75 4.45; C12 0.41 1.58 3.43; H13 0.13 2.62 3.25; Ir(s) -1.46 -0.80 0.09; Ir(s) 1.43 -0.82 0.01; Ir(s) -0.03 1.69 0.01; Ir(s) 2.74 1.62 0.17"}, "run_times": ["a search for a fragment's poses with the learned potential PET-MAD (109 atoms): 266 s on 16 vCPUs (AMD EPYC).", "relaxations with a learned potential, and not DFT (109 atoms): 22 s on one shared H100.", "rev-vdW-DF2 relaxation of a slab, 5 runs (96 to 109 atoms): 58 to 305 s each on 16 vCPUs (AMD EPYC).", "rev-vdW-DF2 single point on a slab, with a search for lower electronic states, 3 runs (96 to 109 atoms): 37 to 472 s each on 16 vCPUs (AMD EPYC).", "r²SCAN+rVV10 single point on a slab, with a search for lower electronic states, 2 runs (96 to 109 atoms): 276 to 311 s each on 16 vCPUs (AMD EPYC).", "optB88-vdW single point on a slab, with a search for lower electronic states, 2 runs (96 to 109 atoms): 70 to 102 s each on 16 vCPUs (AMD EPYC).", "RPBE single point on a slab, with a search for lower electronic states, 2 runs (96 to 109 atoms): 52 to 59 s each on 16 vCPUs (AMD EPYC).", "rev-vdW-DF2 force constants of an adsorbate by finite differences in the DFT code, 3 runs (109 atoms): 520 to 722 s each on 16 vCPUs (AMD EPYC)."]}